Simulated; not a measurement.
{"material": "perovskite BaZrO₃ with 1 W for Zr and 1 Ba vacancy in 8 formula units, in the lowest arrangement found, stress-free", "wanted": "its permittivity, soft modes and gap, as a capacitor's dielectric", "series": ["perovskite BaMO₃ with 1 W for M and 1 Ba vacancy in 8 formula units, in the lowest arrangement found, stress-free: M changes", "perovskite AZrO₃ with 1 W for Zr and 1 A vacancy in 8 formula units, in the lowest arrangement found, stress-free: A changes"], "method": "Plane-wave PAW DFT in VASP 6.6.1 (a patched build, r10 and r13), at 0 K and without spin, in a neutral periodic cell, Ba₇Zr₇WO₂₄. It has a cutoff of 600 eV, mostly the GW potentials, a correction for Pulay stress, and 8 k-points, moved a quarter of a step off Γ. The learned potential PET-MAD searched for distortions from 34 shaken starts, and PBEsol relaxed its lowest minimum. Each functional relaxed the atoms and the lattice itself, and went on downhill wherever a vibration at Γ was unstable, alone or with a strain, whose stiffness was taken from the learned potential. So only distortions with this cell's period were tried. Force constants are by central differences: along all 114 directions in PBEsol, and along the soft and polar ones (19 in r²SCAN+rVV10 and 17 in the LDA) in the others, with PBEsol's between the rest. Optical permittivities and Born charges are by perturbation theory, which VASP doesn't have for meta-GGAs. So each permittivity that is labelled r²SCAN+rVV10 has that functional's structure and forces, but PBEsol's optical part and Born charges on that structure. For fields of 1 MV/cm, the atoms are relaxed at fixed strain under the field's forces on their zero-field Born charges, with the symmetry that the field leaves. Gaps are on a finer mesh through Γ. A hybrid's is for the r²SCAN+rVV10 structure, as PBEsol's gap there plus the hybrid's change from it on a coarse mesh. The dielectric-dependent hybrid is PBE0 with its share of exact exchange set to 1 over PBEsol's mean optical permittivity there. In the LDA the force constants and the relaxations in a field have a real-space grid twice as fine as the structure's, since the force on Zr is sensitive to it.", "definitions": "Permittivities are relative and at fixed strain, for one domain with classical ions at 0 K, and have no part from moving walls, hopping defects or carriers. a, b and c are the conventional axes of the ideal perovskite structure, as this cell deforms them. Where it shears them, values along a, b and c are along the three perpendicular directions that lie nearest to them. A mean is a third of the trace. A numerical range is for every force constant being 0.1 eV/Å² stiffer or softer, and a permittivity is given as over a value where a direction that carries a dipole is too flat to resolve. The permittivity between two fields is the change in electric displacement over the change in field, each applied to the relaxed cell. An axis's soft mode is the lowest transverse vibration that gives at least a tenth of the ions' permittivity along it, or else the one that gives most. Where several give about a tenth, a slight change in the forces can change which that is. A negative frequency is an imaginary one. A polar distortion is one that allows a polarisation which the ions on their ideal sites wouldn't, and may be only a dopant's off-centring. Shifts are from the nearest ideal sites, less the anions' mean shift. Their polarisation has no part from the electrons, and includes that of the atoms that move around a dopant or vacancy, which isn't ferroelectricity. Space groups hold within 0.012 Å, and coordinations are Hoppe's effective ones. A cell's framework is the bonds of the cations on Zr's sites, up to 1.3 times each one's mean length. The cell counts as its phase while it keeps most of the ideal framework's bonds, gains few others, and keeps roughly its shape, so it may be tilted, distorted, or rebuilt around a dopant.", "known_errors": ["Against measurements, where the first method is judged by marks that were set beforehand. In these checks alone, a cell with any polar distortion counts as having a 1/ε of 0, since none of the measured crystals is ferroelectric.", "1/ε of zirconates, hafnates, scandates and like perovskites at room temperature, in r²SCAN+rVV10, PBEsol and the LDA: 22 values are off by a mean 10%, 13% and 11%, or with signs −2.5%, −8% and −2.3% (mark 20%). That passes.", "1/ε between undoped oxides or their axes, in r²SCAN+rVV10, PBEsol and the LDA: 20 changes are off by 23%, 24% and 26% of their mean size (mark 50%); the sign is right in 20, 20 and 20 of 20 (mark 80%). That passes. Scored again afterwards, with each polar cell's own permittivity: 20 changes are off by 24%, 26% and 26% of their mean size; the sign is right in 20, 19 and 20 of 20.", "1/ε with doping or alloying, in rutile, perovskites and MgO, where Al in rutile has only a sign, in r²SCAN+rVV10, PBEsol and the LDA: 7 changes are off by 132%, 122% and 136% of their mean size (mark 50%); the sign is right in 8, 5 and 7 of 10 (mark 80%). That misses. Scored again afterwards, with each polar cell's own permittivity: 7 changes are off by 62%, 72% and 63% of their mean size; the sign is right in 8, 6 and 7 of 10.", "The permittivity in a field has no check against measurements for such oxides.", "Undoped oxides' soft modes at room temperature, in r²SCAN+rVV10, PBEsol and the LDA: 11 values are off by a mean 17%, 27% and 15%, or with signs −14%, −27% and −9% (mark 15%). That misses.", "Undoped oxides' lattice constants at room temperature, in r²SCAN+rVV10, PBEsol and the LDA: 12 values are off by a mean 0.2%, 0.3% and 1.2%, or with signs −0.2%, −0.3% and −1.2% (mark 0.5%). That passes.", "Undoped oxides' optical permittivity, which for the first method is PBEsol's on its structure, in r²SCAN+rVV10, PBEsol and the LDA: 7 values are off by a mean 15%, 16% and 15%, or with signs 15%, 16% and 15% (mark 10%). That misses.", "Undoped oxides' gaps, mostly optical ones, in HSE06, the dielectric-dependent hybrid, r²SCAN+rVV10, PBEsol and the LDA: 18 values are off by a mean 8%, 6%, 29%, 42% and 40%, or with signs −2.6%, 3.0%, −29%, −42% and −40% (mark 10%); 11 changes are off by 38%, 20%, 38%, 48% and 43% of their mean size (mark 50%); the sign is right in 10, 11, 10, 9 and 10 of 11 (mark 80%). That passes.", "A ferroelectric cell's permittivity is that of one frozen domain. So a dopant or strain that makes it more polar can lower it here, and yet raise it at room temperature, by bringing the Curie point nearer. No such permittivity has a check against measurements.", "A finer k-mesh moved a soft mode's force constant by up to 0.1 eV/Å² in rutile, anatase and SrTiO₃, which is about 3% of a permittivity of 100, and 30% of one of 1,000. Equivalent axes can differ by as much. Four cases were repeated whole on finer meshes, which moved their gaps by under 1%.", "In the first 63 repeats in Quantum ESPRESSO, with other potentials, PBEsol's 1/ε differed by a median 3%. Soft crystals differed more: KTaO₃'s permittivity was about 330 here and 2,500 there, and BaO's 109 and 75.", "A doped cell is one arrangement, and not an average over them. So the arrangement, and the cell's shape, can decide the sign of a change, and of a trend with the share.", "The learned potential slightly favours polar forms. Of the first 135 cells that were searched again from another seed, two ended lower, by 1 and 4 meV per formula unit. "], "static_permittivity_along_a_b_c": {"r²SCAN+rVV10": [44.5, 44.5, 44.5], "PBEsol": [49.5, 49.5, 49.5], "LDA": [45.4, 45.4, 45.4]}, "mean_static_permittivity": {"r²SCAN+rVV10": 44.5, "PBEsol": 49.5, "LDA": 45.4}, "optical_permittivity_along_a_b_c": {"PBEsol on the r²SCAN+rVV10 structure": [5.0, 5.0, 5.0], "PBEsol": [5.0, 5.0, 5.0], "LDA": [5.0, 5.0, 5.0]}, "along c (the most polarisable axis in PBEsol)": {"static_permittivity's_numerical_range": {"r²SCAN+rVV10": [43.3, 45.8], "PBEsol": [47.8, 51.3], "LDA": [43.9, 47.2]}, "permittivity_between_fields_of_±1_MV_per_cm": {"r²SCAN+rVV10": 45.9, "PBEsol": 50.9, "LDA": 46.1}, "polarisation_gained_in_each_field_uC_per_cm2": {"r²SCAN+rVV10": [4.37, 3.58], "PBEsol": [4.84, 4.0], "LDA": [4.28, 3.7]}, "energy_stored_in_each_field_J_per_cm3": {"r²SCAN+rVV10": [2.32, 1.71], "PBEsol": [2.52, 1.95], "LDA": [2.2, 1.82]}}, "soft_mode_along_a_b_c_per_cm": {"r²SCAN+rVV10": [120, 120, 120], "PBEsol": [106, 106, 106], "LDA": [110, 110, 110]}, "its_share_of_the_ions'_permittivity": {"r²SCAN+rVV10": [0.14, 0.14, 0.14], "PBEsol": [0.13, 0.13, 0.13], "LDA": [0.13, 0.13, 0.13]}, "the_cell's_lowest_and_highest_optical_vibration_per_cm": {"PBEsol": [60, 827]}, "gap_eV": {"r²SCAN+rVV10": 2.8, "PBEsol": 2.44, "LDA": 2.44, "HSE06": 3.78, "dielectric-dependent hybrid": 4.11}, "dielectric-dependent_hybrid's_share_of_exact_exchange": 0.2, "space_group": {"r²SCAN+rVV10": "R3m, whose arrangement is itself polar", "PBEsol": "R3m, whose arrangement is itself polar", "LDA": "R3m, whose arrangement is itself polar"}, "a_b_c_A": {"r²SCAN+rVV10": [4.161, 4.161, 4.161], "PBEsol": [4.149, 4.149, 4.149], "LDA": [4.118, 4.118, 4.118]}, "angles_deg": {"r²SCAN+rVV10": [89.9, 89.9, 89.9], "PBEsol": [89.9, 89.9, 89.9], "LDA": [89.9, 89.9, 89.9]}, "volume_per_formula_unit_A3": {"r²SCAN+rVV10": 72.03, "PBEsol": 71.4, "LDA": 69.81}, "mean_polar_shift_of_Zr_along_a_b_c_A": {"r²SCAN+rVV10": [-0.034, -0.034, -0.034], "PBEsol": [-0.039, -0.039, -0.039], "LDA": [-0.039, -0.039, -0.039]}, "polarisation_of_the_ions'_shifts_by_formal_charges_uC_per_cm2": {"r²SCAN+rVV10": 8.2, "PBEsol": 9.9, "LDA": 10.0}, "mean_angle_at_the_anions_that_join_octahedra_deg": {"r²SCAN+rVV10": 173.9, "PBEsol": 173.5, "LDA": 173.3}, "what_explains_them_in_r²SCAN+rVV10": {"by_element": {"Ba": {"mean_bond_A": 2.921, "shortest_bond_A": 2.772, "coordination": 11.8, "largest_shift_A": 0.1, "mean_PBEsol_born_charge_along_a_b_c_e": [2.73, 2.73, 2.73]}, "Zr": {"mean_bond_A": 2.093, "shortest_bond_A": 2.056, "coordination": 5.8, "largest_shift_A": 0.12, "mean_PBEsol_born_charge_along_a_b_c_e": [6.21, 6.21, 6.21]}, "W": {"mean_bond_A": 1.934, "shortest_bond_A": 1.906, "coordination": 6.0, "largest_shift_A": 0.07, "mean_PBEsol_born_charge_along_a_b_c_e": [8.09, 8.09, 8.09]}, "O": {"largest_shift_A": 0.17, "mean_PBEsol_born_charge_along_a_b_c_e": [-2.94, -2.94, -2.94]}}, "framework's_bonds": {"ideal": 48, "lost": 0, "new": 0}, "valence_edge": {"over_the_mean_potential_at_the_oxygen_cores_eV": 121.98, "elements'_shares": {"O": 0.99}}, "conduction_edge": {"over_the_mean_potential_at_the_oxygen_cores_eV": 124.78, "elements'_shares": {"W": 0.58, "Zr": 0.21, "O": 0.19}}}, "changes": {"from": "perovskite BaZrO₃, stress-free", "1000 over the mean static permittivity": {"r²SCAN+rVV10": 1.9, "PBEsol": 2.2, "LDA": 1.5, "methods_agree_on_the_sign": "yes"}, "the permittivity between fields of ±1 MV/cm along the most polarisable axis": {"r²SCAN+rVV10": -2.5, "PBEsol": -5.3, "LDA": -3.7, "methods_agree_on_the_sign": "yes"}, "the gap, in eV": {"r²SCAN+rVV10": -0.94, "PBEsol": -0.81, "LDA": -0.84, "HSE06": -0.97, "dielectric-dependent hybrid": -0.96, "methods_agree_on_the_sign": "yes"}}, "r²SCAN+rVV10_structure": {"cell_A": [[8.321, 0.01, 0.01], [0.01, 8.321, 0.01], [0.01, 0.01, 8.321]], "fractional_positions": {"Ba": "0.0007 0.9955 0.9955; 0.0010 0.9915 0.5010; 0.0010 0.5010 0.9915; 0.4951 0.9951 0.9951; 0.4955 0.9955 0.5007; 0.4955 0.5007 0.9955; 0.4915 0.5010 0.5010", "Zr": "0.2368 0.2528 0.2528; 0.2465 0.2514 0.7465; 0.2465 0.7465 0.2514; 0.2462 0.7462 0.7462; 0.7528 0.2528 0.7368; 0.7528 0.7368 0.2528; 0.7514 0.7465 0.7465", "W": "0.7471 0.2471 0.2471", "O": "0.2527 0.2492 0.0038; 0.9834 0.2460 0.2460; 0.2527 0.0038 0.2492; 0.2648 0.2430 0.4980; 0.9980 0.2430 0.7648; 0.2515 0.0006 0.7515; 0.2515 0.7515 0.0006; 0.9980 0.7648 0.2430; 0.2648 0.4980 0.2430; 0.2602 0.7602 0.4991; 0.9991 0.7602 0.7602; 0.2602 0.4991 0.7602; 0.7499 0.2499 0.0180; 0.5180 0.2499 0.2499; 0.7499 0.0180 0.2499; 0.7460 0.2460 0.4834; 0.5038 0.2492 0.7527; 0.7492 0.0038 0.7527; 0.7492 0.7527 0.0038; 0.5038 0.7527 0.2492; 0.7460 0.4834 0.2460; 0.7430 0.7648 0.4980; 0.5006 0.7515 0.7515; 0.7430 0.4980 0.7648"}}, "run_times": ["a search with the learned potential PET-MAD (39 atoms): 106 s on 16 vCPUs (AMD EPYC).", "PBEsol relaxation in VASP, 2 runs (39 atoms): 423 to 436 s each on 32 vCPUs (AMD EPYC).", "PBEsol forces on displaced atoms in VASP, 3 runs (39 atoms): 1,763 to 2,198 s each on 32 vCPUs (AMD EPYC).", "r²SCAN+rVV10 relaxation in VASP (39 atoms): 2,058 s on 32 vCPUs (AMD EPYC).", "PBEsol permittivity and Born charges by perturbation theory in VASP, 2 runs (39 atoms): 1,614 to 2,342 s each on 32 vCPUs (AMD EPYC).", "r²SCAN+rVV10 forces on displaced atoms in VASP, 3 runs (39 atoms): 921 to 1,402 s each on 32 vCPUs (AMD EPYC).", "LDA relaxation in VASP (39 atoms): 943 s on 32 vCPUs (AMD EPYC).", "LDA forces on displaced atoms in VASP, 2 runs (39 atoms): 1,032 to 1,144 s each on 32 vCPUs (AMD EPYC, Intel Xeon).", "r²SCAN+rVV10 relaxation under constant forces in VASP, 3 runs (39 atoms): 616 to 1,974 s each on 32 vCPUs (AMD EPYC, Intel Xeon).", "r²SCAN+rVV10 levels on a fine mesh in VASP (39 atoms): 940 s on 32 vCPUs (AMD EPYC).", "PBEsol relaxation under constant forces in VASP, 2 runs (39 atoms): 348 to 470 s each on 32 vCPUs (AMD EPYC, Intel Xeon).", "PBEsol levels on a fine mesh in VASP, 2 runs (39 atoms): 581 to 708 s each on 32 vCPUs (AMD EPYC, Intel Xeon).", "LDA permittivity and Born charges by perturbation theory in VASP (39 atoms): 2,160 s on 32 vCPUs (Intel Xeon).", "LDA relaxation under constant forces in VASP, 2 runs (39 atoms): 486 to 1,044 s each on 32 vCPUs (AMD EPYC, Intel Xeon).", "LDA levels on a fine mesh in VASP (39 atoms): 803 s on 32 vCPUs (AMD EPYC).", "HSE06 single point in VASP (39 atoms): 1,663 s on 32 vCPUs (AMD EPYC).", "dielectric-dependent hybrid single point in VASP (39 atoms): 1,616 s on 32 vCPUs (AMD EPYC)."]}